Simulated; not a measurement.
{"formula": "Sb4O5F2", "space_group": "P2_1/c", "property": "band gap", "method": {"name": "HSE06, without phonons or spin–orbit coupling, but for the values that name the coupling", "program": "dft", "known_error": "In our tests on 31 oxides and halides of Zn, Cd, Ga, In, Ge, Sn or Sb, HSE06's gap was nearly always narrower than the measured one, by 0.55 eV on average."}, "notes": ["HSE06's band edges were sought on its k-mesh, at points where the ground state's bands lie at or near their edges, and where its own levels pointed to a narrower gap. So a place that symmetry doesn't fix is usually taken from those bands, and is only rough.", "The change that spin–orbit coupling makes to the gap is from HSE06 made self-consistent with it.", "Coordinates of k are in the reciprocal axes of the conventional cell."], "values": {"band_gap_eV": 3.86, "gap_type": "indirect", "valence_top_at": "Γ", "conduction_bottom_at": "near k = (0.5, 0.17, 0)", "least_direct_gap_eV": 4.25, "least_direct_gap_at": "Γ", "band_gap_with_spin_orbit_eV": 3.83, "least_direct_gap_with_spin_orbit_eV": 4.15}, "structure": {"cell": {"a": 5.739, "b": 5.067, "c": 13.383, "beta": 95.21}, "sites": [["Sb", "4e", 0.1976, 0.2244, 0.5555], ["Sb", "4e", 0.2431, 0.5843, 0.7981], ["O", "2a", 0, 0, 0], ["O", "4e", 0.0706, 0.0157, 0.4164], ["O", "4e", 0.0987, 0.1795, 0.2051], ["F", "4e", 0.457, 0.212, 0.3616]], "relaxed_in": "r²SCAN+rVV10", "starting_structure": "a calculated one from the Materials Project"}, "ground_state": {"method": "r²SCAN+rVV10", "program": "dft", "energy_above_hull_meV_per_atom": 45, "band_gap_eV": 3.19, "band_gap_with_spin_orbit_eV": 3.17, "magnetic_order": "none"}, "notes_on_the_results": {"notes": ["The remaining notes are on the crystal's structure and ground state.", "Another structure of this formula, one from the Materials Project in space group Pnma, whose strongest bonds, judged by their lengths, form chains, lies 16 meV per atom below the crystal."]}, "run_times": {"this_property": ["HSE06 single point with band energies, 2 runs (22 atoms): 16 s (12 k-points, bands at 2 k-points) and 17 s (18 k-points, bands at 9 k-points) on 16 vCPUs (AMD EPYC).", "HSE06+SOC single point with band energies (22 atoms, 12 k-points, bands at 2 k-points): 69 s on 32 vCPUs (AMD EPYC).", "Together these used 46 vCPU-minutes."]}}